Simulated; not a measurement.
{"formula": "Rb2CuCl3", "space_group": "Pnma", "property": "dielectric response", "method": {"name": "r²SCAN perturbation theory for the field, and r²SCAN+rVV10 finite displacements for the vibrations, at 0 K", "program": "dft", "known_error": "In our tests against measurements, in r²SCAN, electronic permittivities under 5, in transition metals' compounds, were typically 10% off (4 crystals), and static ones under 20 were 4% off (85, mostly measured at room temperature)."}, "notes": ["Our six compounds of Cu had electronic permittivities 15 to 38% too high.", "The indices and the reflectance, at normal incidence, hold well below the gap and above the vibrations, and the polarisability is by Clausius and Mossotti's relation. A single permittivity is a mean over directions, and the single index and the reflectance follow from the mean electronic permittivity. The principal indices are listed lowest first, and the birefringence is their spread.", "Tensors have x along a and y in the plane of a and b, and a Born tensor is that of the atom at its site's listed position, with a row for each direction of the field. An element's sites are numbered in the structure's order.", "The listed frequencies are harmonic, at Γ and transverse, with each degenerate set given once. Stability away from Γ wasn't calculated.", "The remaining notes are on the crystal's structure and ground state.", "r²SCAN binds monovalent Cu in halides too weakly against divalent Cu and the metal, by 0.3 to 0.5 eV for each Cu atom in our tests against measurement. So it makes the real CuCl, CuBr and CuI unstable, and halides with less Cu too stable.", "r²SCAN+rVV10 puts Cu's and Ag's filled d levels too high, so such a compound's gap is typically 1 to 2 eV too narrow, and can close."], "structure": {"cell": {"a": 12.412, "b": 4.136, "c": 12.903}, "sites": [["Rb", "4c", 0.0141, 0.25, 0.1727], ["Rb", "4c", 0.1718, 0.25, 0.5273], ["Cu", "4c", 0.2559, 0.25, 0.8088], ["Cl", "4c", 0.1401, 0.25, 0.9501], ["Cl", "4c", 0.274, 0.25, 0.2223], ["Cl", "4c", 0.4353, 0.25, 0.8607]], "relaxed_in": "r²SCAN+rVV10", "starting_structure": "a calculated one from the Materials Project"}, "values": {"static_permittivity": 5.26, "electronic_permittivity": 2.81, "ionic_permittivity": 2.45, "refractive_index": 1.68, "principal_refractive_indices": [1.654, 1.666, 1.711], "birefringence": 0.056, "reflectance_below_the_gap": 0.064, "electronic_polarisability_Å3_per_formula_unit": 14.9, "static_permittivity_tensor": [[4.84, 0, 0], [0, 5.92, 0], [0, 0, 5.04]], "electronic_permittivity_tensor": [[2.78, 0, 0], [0, 2.93, 0], [0, 0, 2.74]], "born_charges_e": [{"site": "Rb1", "mean": 1.21, "tensor": [[1.38, 0, 0.14], [0, 1.06, 0], [0.14, 0, 1.18]]}, {"site": "Rb2", "mean": 1.22, "tensor": [[1.11, 0, -0.07], [0, 1.18, 0], [-0.04, 0, 1.37]]}, {"site": "Cu", "mean": 0.87, "tensor": [[0.82, 0, -0.02], [0, 1.15, 0], [-0.05, 0, 0.65]]}, {"site": "Cl1", "mean": -1.1, "tensor": [[-1.15, 0, 0.11], [0, -0.96, 0], [0.1, 0, -1.19]]}, {"site": "Cl2", "mean": -1.1, "tensor": [[-0.87, 0, 0.04], [0, -1.48, 0], [0.02, 0, -0.97]]}, {"site": "Cl3", "mean": -1.1, "tensor": [[-1.29, 0, -0.06], [0, -0.96, 0], [0, 0, -1.05]]}], "infrared_active_frequencies_cm-1": [46, 49, 53, 67, 69, 76, 82, 83, 87, 89, 94, 101, 113, 123, 125, 134, 138, 148, 153, 155, 164, 168, 179, 215, 215, 232, 234], "permittivity_that_each_adds": [0.01, 0.0, 0.05, 0.0, 0.0, 0.01, 0.04, 0.1, 0.0, 0.02, 0.01, 0.06, 0.0, 0.83, 0.01, 0.02, 0.58, 0.43, 0.02, 0.03, 0.02, 0.0, 0.11, 0.01, 0.08, 0.0, 0.01], "other_optical_frequencies_cm-1": [33, 34, 40, 47, 49, 49, 50, 52, 57, 62, 63, 65, 67, 71, 73, 74, 76, 82, 89, 102, 102, 112, 114, 118, 121, 122, 124, 129, 133, 138, 149, 158, 161, 169, 170, 179, 180, 181, 219, 219, 231, 233], "highest_polar_longitudinal_frequency_cm-1": 236}, "ground_state": {"method": "r²SCAN+rVV10", "program": "dft", "energy_above_hull_meV_per_atom": 5, "magnetic_order": "none"}, "notes_on_the_results": {"notes": ["Of the 2.45 that the ions add to the mean permittivity, 0.83 comes from the vibration at 123 cm⁻¹ (kinetic energy 68% Cl and 30% Rb), 0.58 from that at 138 cm⁻¹ (68% Cl, 19% Rb and 13% Cu) and 0.43 from that at 148 cm⁻¹ (72% Cl and 23% Rb). The lowest vibration that adds 0.1 or more is at 83 cm⁻¹ (54% Rb, 31% Cu and 14% Cl), and adds 0.10. The polar vibrations' mean frequency, weighted by what each adds and taken over inverse squares, is 128 cm⁻¹. That leaves out those under 82 cm⁻¹, which together add only 0.07.", "The lowest optical vibration's kinetic energy is 60% Rb, 30% Cl and 11% Cu, and the highest one's 93% Cl.", "The structure's symmetry forbids piezoelectricity."]}, "run_times": {"this_property": ["r²SCAN+rVV10 finite-difference Γ-point phonons with their ground state (24 atoms, 32 k-points): 2.3 min on 16 vCPUs (AMD EPYC).", "r²SCAN DFPT permittivity and Born charges with their ground state (24 atoms, 32 k-points, further k-points of its own for the field's response): 44 s on 16 vCPUs (AMD EPYC).", "Together these used 48 vCPU-minutes."]}}